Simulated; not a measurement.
{"material": "amorphous Zn₇₉Ge₂₁ oxide", "nominal_atomic_percent": {"Ge": 9.5, "O": 54.75, "Zn": 35.75}, "how_its_cells_were_made": "The learned potential PET-MAD-S 1.6 cooled 6 melts of about 100 atoms (starting temperature 2800 to 3800 K) at 62 to 84 K/ps, with its pressure corrected to DFT's, to 45% of their starting temperature, and then to 300 K in a few ps. VASP, in r²SCAN+rVV10 without spin, then relaxed each glass's atoms and volume at 0 K. Springs kept the hot anions from pairing. So fast a quench leaves more disorder than a real glass has, and the composition may really crystallise or unmix.", "cells": 6, "density": {"method": "The volume that VASP's r²SCAN+rVV10 gave after the learned potential's quench.", "known_error": "It was 4% from the measured density (root mean square) in 45 oxide glasses and dense films.", "g_per_cm3": 5.24}, "thermal_conductivity": {"method": "Calculated by the harmonic theory of Allen and Feldman, in r²SCAN+rVV10 without spin, by our plane-wave PAW DFT code. That relaxed each cell's atoms again at its volume, to 0.003 eV/Å, and found its force constants by perturbation theory, at 500 eV and Γ. They were interpolated to 4×4×4 wavevectors, with the long-ranged forces of the Born charges. A mode's diffusivity sums its couplings to the others by the heat flux, and we gave that sum's delta function a Gaussian's standard deviation of 0.93 to 1 meV, which is four spacings of the lower half of the modes. The modes have Bose–Einstein statistics, and the structure is frozen at every temperature. Anharmonicity, the long free paths of sound waves, any electrons' heat and a film's interfaces are left out.", "known_error": "It usually reads low, and it failed its check on films. For about 55 bulk oxide glasses at room temperature, it gave a median 0.8 of the measured value, and 0.65 to 1.1 for eight in ten. About a quarter of those were measured as diffusivities, which we multiplied by our own heat capacities. For 19 oxide and nitride films the median was 0.8 too, but that range was 0.5 to 1.6, and it predicted the changes between one laboratory's films no better than assuming none. In–Zn and In–Ga–Zn oxides read 0.45 to 0.75, and no oxide of Hf or Zr could be checked. Other temperatures are nearly unchecked, and the cold values can be much lower still, as Si₃N₄'s was at 100 K.", "numerical_tests": "In tests on three to fourteen oxide cells each, other k-points, a higher cutoff or HSE06 moved the value at 300 K by under 2%. Twice the atoms moved Al₂O₃'s by 2%, and SiO₂'s by −1 ± 8%. VASP's force constants, with our own sum, agreed within 3% in two cells.", "at_300_k_w_per_m_k": 0.716, "its_standard_error_over_the_cells": 0.01, "by_cell_at_300_k_w_per_m_k": {"1": 0.741, "2": 0.736, "3": 0.67, "4": 0.686, "5": 0.751, "6": 0.712}, "thermal_diffusivity_at_300_k_mm2_per_s": 0.275, "by_temperature_w_per_m_k": {"100 K": 0.447, "150 K": 0.562, "200 K": 0.634, "250 K": 0.683, "300 K": 0.716, "400 K": 0.756, "500 K": 0.778, "600 K": 0.791}}, "minimum_thermal_conductivity": {"method": "Cahill and Pohl's formula, for comparison, with the speeds of sound from Voigt's averages of VASP's r²SCAN+rVV10 elastic constants. For those a learned potential proposed how the ions follow a strain.", "known_error": "For about 75 oxides and nitrides, the value at 300 K was a median 1.0 times the measured one, and 0.7 to 1.6 for eight in ten. Such cells' Young's moduli average about a fifth under the measured ones, so the speeds are probably a tenth low.", "longitudinal_and_transverse_speeds_km_per_s": [4.89, 2.46], "at_300_k_w_per_m_k": 0.92, "at_high_temperature_w_per_m_k": 1.0}, "thermodynamics": {"method": "Our harmonic sums over the same r²SCAN+rVV10 modes of our DFT code, at constant volume.", "known_error": "They weren't checked against measurements. They leave out anharmonicity, expansion, the glass transition and the configurational entropy.", "heat_capacity_j_per_g_k": {"100 K": 0.236, "150 K": 0.332, "200 K": 0.404, "250 K": 0.458, "300 K": 0.497, "400 K": 0.547, "500 K": 0.576, "600 K": 0.593}, "vibrational_entropy_at_300_k_j_per_k_and_mole_of_atoms": 22.4, "zero_point_energy_mev_per_atom": 63.3}, "vibrations": {"method": "Our sums over the same harmonic r²SCAN+rVV10 modes and Allen–Feldman diffusivities of our DFT code, with the cells pooled. A participation ratio is 1 where all atoms share a mode's energy equally.", "known_error": "They weren't checked against measurements. In four cells of various glasses, VASP's wavenumbers agreed within about 5 cm⁻¹ (root mean square). So small a cell describes the lowest band poorly, and overstates a localised mode's participation ratio.", "columns": ["per cent of the modes", "their mean diffusivity in mm²/s", "per cent of the conductivity at 300 K", "their mean participation ratio at Γ", "per cent of the infrared intensity at Γ, by the Born charges of every cell"], "by_wavenumber_per_cm": {"0 to 50": [2.1, 0.759, 7.4, 0.23, 0.2], "50 to 100": [10.6, 0.425, 20.8, 0.33, 1.0], "100 to 150": [13.4, 0.375, 22.8, 0.36, 2.2], "150 to 200": [9.9, 0.324, 14.1, 0.41, 2.8], "200 to 250": [8.2, 0.268, 9.3, 0.41, 4.6], "250 to 300": [7.2, 0.186, 5.5, 0.36, 5.4], "300 to 350": [6.2, 0.15, 3.6, 0.3, 7.6], "350 to 400": [5.4, 0.152, 3.0, 0.22, 11.9], "400 to 450": [5.5, 0.176, 3.2, 0.21, 13.1], "450 to 500": [5.9, 0.185, 3.4, 0.21, 12.3], "500 to 550": [5.9, 0.18, 3.0, 0.2, 8.4], "550 to 600": [4.5, 0.14, 1.6, 0.15, 4.5], "600 to 650": [3.2, 0.082, 0.6, 0.09, 3.8], "650 to 700": [2.6, 0.077, 0.4, 0.07, 4.9], "700 to 750": [3.4, 0.096, 0.6, 0.09, 8.2], "750 to 800": [3.7, 0.098, 0.6, 0.08, 5.9], "800 to 850": [1.9, 0.055, 0.2, 0.05, 2.5], "850 to 900": [0.4, 0.027, 0.0, 0.02, 0.7], "900 to 950": [0.1, 0.013, 0.0, 0.01, 0.2]}}, "dielectric_response": {"method": "Perturbation theory in r²SCAN+rVV10 by our DFT code, on a shifted 2×2×2 mesh, with the ions' part from the harmonic modes at Γ. One soft mode can dominate that part in a cell, so these are medians over every cell.", "known_error": "These weren't themselves checked against measurements. In 356 oxide cells both constants were a median 2% above those of a method in VASP, whose static constant erred by about 25% against measured oxides. That one was 1.6 to 1.8 times too high for five of nine films with much La or Zr, and only 0.4 to 0.6 of the four highest measured constants, those of Nb₂O₅, SrTa₂O₆, LaLuO₃ and a bismuth borate.", "electronic_dielectric_constant": 3.84, "static_dielectric_constant": 11.6, "mean_born_charges_e": {"Ge": 3.3, "O": -1.94, "Zn": 2.09}}, "run_times": ["r²SCAN+rVV10 relaxation, perturbation theory with a field and Allen–Feldman sums in our DFT code, 6 runs (97 to 102 atoms): 555 to 728 s each on 16 vCPUs (AMD EPYC, Intel Xeon)."]}